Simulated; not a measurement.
{"formula": "AgZnGa3", "space_group": "Cmcm", "property": "orbital make-up of the electronic states", "method": {"name": "r²SCAN, with Löwdin's projections of the states", "program": "our DFT code", "known_error": "In our tests on 61 crystals, our DFT code and VASP agreed within 0.05 eV on a centre and 1 point on a share nine times in ten, but another choice of orbitals often changes a share by 10 to 60% of itself, and typically moves a centre by 0.1 eV, or by 0.3 for an early metal's d and 0.7 for a metal's p."}, "notes": ["Our DFT code projects the states on free atoms' orbitals, made orthogonal by Löwdin's method, and our own script averages over energy, so counts and shares are approximate.", "A shell's centre is the mean energy of the middle 80% of its filled states, over all its element's atoms, and its marks are the means around their 10% and 90% points. Its count includes its share of the bonds, so a formally empty shell has one too.", "In our tests against measurement (in arXiv:1505.05245 and arXiv:2007.11150), r²SCAN put the d states of Zn and Cd 1.6 to 3.2 eV too high.", "Energies are from the Fermi level, and states are counted down to −12 eV, or −17 for Zn 3d, Ga 4s and Ga 4p. A shell may have gaps between its marks, so its centre is a mean and needn't be a level. Weight in a distant band can pull a mark far out, and the centre too.", "Densities of states are of both spins, and are converged to about 5%, except beside narrow peaks and in dips. Those at the Fermi level are averaged over about 0.1 eV, so beside a steep edge they take in its tail.", "The rest of the states lies in shells that aren't named, such as most elements' outer s, or in no orbital, as between the atoms. Most metals' empty p shells aren't projected on, so their neighbours' counts and shares take in part of that weight."], "structure": {"cell": {"a": 2.906, "b": 14.843, "c": 8.196}, "sites": [["Ag", "4a", 0, 0, 0], ["Zn", "4c", 0, 0.2506, 0.25], ["Ga", "4c", 0, 0.4255, 0.25], ["Ga", "8f", 0, 0.338, 0.5385]], "relaxed_in": "r²SCAN", "starting_structure": "a calculated one from the Alexandria database"}, "values": {"filled_shells": {"Ag 4d": {"electrons_per_atom": 9.7, "centre_eV": -5.57, "lower_mark_eV": -6.7, "upper_mark_eV": -4.4}, "Zn 3d": {"electrons_per_atom": 9.9, "centre_eV": -7.99, "lower_mark_eV": -8.4, "upper_mark_eV": -7.5}, "Ga 4s": {"electrons_per_atom": 1.3, "centre_eV": -6.23, "lower_mark_eV": -10.0, "upper_mark_eV": -1.5}, "Ga 4p": {"electrons_per_atom": 2.3, "centre_eV": -3.96, "lower_mark_eV": -8.7, "upper_mark_eV": -0.8}}, "states_at_the_fermi_level_per_eV_per_atom": 0.25, "mean_states_per_eV_per_atom_in_ranges_from_the_fermi_level": {"−1.5 to 0 eV": 0.3, "−0.3 to 0 eV": 0.26, "0 to 0.3 eV": 0.27, "0 to 1.5 eV": 0.33}, "shares_at_the_fermi_level_percent": {"Ga 4p": 57, "Ga 4s": 25, "Ag 4d": 5, "Zn 3d": 1, "the rest": 13}, "states_at_the_fermi_level_per_eV_per_atom_of_its_element": {"Ag 4d": 0.056, "Zn 3d": 0.011, "Ga 4s": 0.1, "Ga 4p": 0.23}}, "ground_state": {"method": "r²SCAN", "program": "our DFT code", "energy_above_hull_meV_per_atom": 96, "magnetic_order": "none"}, "notes_on_the_results": {"notes": ["Within 1.5 eV of the Fermi level the density of states, per eV and atom and averaged over about 0.1 eV, is highest (0.41) at +1.35 eV. Within 1.5 eV of the Fermi level it is lowest (0.23) at −0.70 eV."]}, "run_times": {"this_property": ["Our DFT code, r²SCAN single point with density of states (10 atoms, 720 k-points, 4,232-point k-mesh for the density of states): 71 s on 16 vCPUs (AMD EPYC)."]}}